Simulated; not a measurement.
{"formula": "K3Cu3P2", "space_group": "R-3m", "property": "refractive index and optical absorption", "method": {"name": "r²SCAN by independent particles, moved to HSE06's gap, without excitons, local fields, phonons or spin–orbit coupling", "program": "dft", "known_error": "In our tests on 54 crystals with direct gaps over 1.2 eV, it missed the refractive index measured below the gap by 3% on average, while Abbe numbers were about a quarter too high, and absorption near the edge was often only half the measured."}, "notes": ["The onsets share the error of HSE06's gap. In our tests on 80 compounds of Cu or Ag, HSE06 missed the measured gap by 0.35 eV on average, and was usually too narrow.", "Coordinates of k are in the reciprocal axes of the conventional cell.", "The remaining notes are on the crystal's structure and ground state.", "The gap in r²SCAN is typically 20 to 30% too narrow, by our tests."], "caution": "Some of these results are doubtful; see the notes after them.", "structure": {"cell": {"a": 5.674, "c": 19.913}, "sites": [["K", "3a", 0, 0, 0], ["K", "6c", 0, 0, 0.4084], ["Cu", "9d", 0.5, 0, 0.5], ["P", "6c", 0, 0, 0.243]], "relaxed_in": "r²SCAN", "starting_structure": "a measured one from the Crystallography Open Database"}, "values": {"refractive_index_at_long_wavelengths": 2.6, "electronic_permittivity": 6.78, "refractive_index_at_589_nm": 3.33, "refractive_index_at_589_nm_by_polarisation": {"across c": 3.6, "along c": 2.7}, "birefringence_at_long_wavelengths": 0.248, "birefringence_at_589_nm": 0.899, "abbe_number": null, "onset_of_direct_absorption_at_1_per_μm_eV": 2.1, "onset_above_band_gap_eV": 0.02, "onset_of_direct_absorption_at_10_per_μm_eV": 2.4, "direct_absorption_at_589_nm_per_μm": 1.1, "efficiency_of_an_ideal_solar_cell_0.5_μm_thick_by_direct_absorption_percent": 20.4}, "ground_state": {"method": "r²SCAN", "program": "dft", "energy_above_hull_meV_per_atom": 0, "magnetic_order": "none"}, "notes_on_the_results": {"notes": ["Every transition is moved up by 0.53 eV, which makes the least direct gap 2.08 eV, as in HSE06. That is also its band gap.", "The transition across r²SCAN's least direct gap, at the zone-boundary point k = (0, 0.5, 1), is weak: its Kane energy 2|p|²/m is 0.07 eV, as a mean over polarisations (0.10 across c and 0.02 along c). The first transition at that point whose mean Kane energy is 1 eV or more lies 0.38 eV higher.", "Some polarisation reaches 1 per μm at 2.09 eV, and at 2.62 eV all of them do, a spread of 0.53 eV. By axis, it is first reached at 2.09 eV across c and 2.62 eV along c.", "Up to 9 eV, the mean ε₂, smoothed, has peaks of 8.8 at 2.8 eV, 7.2 at 3.5 eV, 9.7 at 4.4 eV and 4.9 at 6.8 eV.", "Light of 589 nm lies above the direct gap, so the index there is the real part of a complex one, which we haven't tested and which can change fast with the wavelength. The mean index rises by 0.4638 from 656 to 486 nm, for an Abbe number of 5.0, which doesn't count, since the crystal absorbs at or near those wavelengths.", "Sunlight (AM1.5G) offers 12.9 mA/cm² above the band gap of 2.08 eV, of which a film 500 nm thick on a mirror, with no reflection at its front, absorbs 12.4. With only the radiative loss of a perfect absorber with that gap, a film's efficiency would be 20.4%."]}, "run_times": {"this_property": ["HSE06 single point with band energies (8 atoms, 108 k-points, bands at 3 k-points): 12 s on 16 vCPUs (AMD EPYC).", "r²SCAN single point with independent-particle optics, 2 runs (8 atoms, 108 k-points): 21 s (1 k-point for the optics, 15 empty bands) and 5.2 min (35 empty bands) on 4 vCPUs.", "Together these used 26 vCPU-minutes."]}}